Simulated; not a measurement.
{"film": "amorphous In–Ga–Zn oxide (In:Ga:Zn = 1:1:2)", "defect": "one added H", "series": "Added H atoms in amorphous In–Ga–Zn oxide (In:Ga:Zn = 1:1:2), from site to site", "method": "Plane-wave PAW DFT in our DFT code, at the one k-point (¼, ¼, ¼) and at the film's own fixed lattice. r²SCAN found the structures, with the middle of a smooth cutoff at 330 eV in the searches and then at 540 eV. HSE06, DD-PBE0 and HISS are single points at those structures, at 510 eV. DD-PBE0 has 1/ε∞ = 0.28 of exact exchange, by the film's calculated ε∞, and HISS is a double range-separated hybrid. An even number of electrons was relaxed without spin, and then tested for a lower magnetic state in r²SCAN, but in the hybrids only at saddles with a narrow gap. \"HSE06, relaxed\" is no single point, but has each structure converged again in HSE06. At each charge DFT relaxed starting structures about the site, and for a full shell that stayed there a learned potential proposed more. The lowest form at the site was taken, which needn't be the lowest in the cell. Where hops were searched, it then settled, step by step, into any lower minimum that it reaches with its electrons kept, either over less than 0.2 eV or, if that minimum is no hop away, by a way no higher than its lowest hop. Values are for the settled form unless they say otherwise. H was searched throughout one sphere, of radius 3.5 Å about an O, so its forms lie at different places. At +1 it's a hydroxyl. At −1 it was searched as H⁻ on metal, and separately as a hydroxyl beside two electrons that metals trap within 4.2 Å of the H, and a level takes the lower of those in each method unless it says otherwise. That second search mostly began by drawing two metals together as the O between them made way. It had no learned potential, hops or settling, so how fast its form arises is unknown, and charge 0 wasn't started from it. A formation energy has the Fermi level at the conduction edge, counts O from ½O₂ and H from ½H₂ at rest, and has Kumagai and Oba's correction for a charge's images. A level (q/q′) is the Fermi level at which those charges tie. Levels are counted from the same method's conduction edge in the perfect cell, with its atoms at rest, so a negative one is in the gap and a positive one in the band. That edge is at Γ, from a 2×2×2 mesh. Electrons that spread over more than a quarter of the atoms are the band's, and give no value. Atoms' shares and charges, lengths and harmonic wavenumbers are r²SCAN's. A free energy adds the ideal gas and three modes for each atom that comes or goes, and no other change in the film's vibrations or edges. To see whether the glass itself had relaxed, each full shell's form was undone, with any missing O put back in the best of up to 25 holes. A form one hop away wasn't, and may include such a gain. It's the end of one of the lowest few hops, and others may end lower. In, Ga and Zn count as bonded to O within 2.65, 2.35 and 2.5 Å, and to H within 2.45, 2.2 and 2.25. A bond to O is broken or made if it passes that by 0.15 Å on both sides. Coordinates are in Å from the O, the vacant site, the H or the middle of two H.", "film's_making": "The film is modelled by 8 cubic, periodic and stoichiometric cells of 162 atoms, with no surface and no hydrogen of their own. A learned potential cooled each from a melt, at 30 K/ps from 1,900 to 700 K, at no pressure. Most compositions were cooled more slowly, but those like this one then tend to crystallise. r²SCAN relaxed the cells to zero pressure, though a cube keeps a shear stress of about 1 GPa, and aged them: it put a vacancy (neutral, and +2) or a proton at each O, or a hydride beside each metal atom, relaxed, undid that and relaxed again, and kept any form that was over 0.04 eV lower with no O–O or metal–metal bond. A wider search can still find lower ones. A sputtered or ALD film isn't made so, and its structure may differ.", "known_errors": "At 34 sites r²SCAN's search was repeated with twice the effort and another seed. Of their 60 forms, 49 kept their energy within 0.05 eV. Seven came out lower, by up to 0.4 eV (about 30% of r²SCAN's gap), and four higher, by up to 0.75. Forms in five compositions were relaxed again in cells eight times as large, in r²SCAN at the lower cutoff and with no new search. Some bare vacancies then gave their electrons to the band, and fell by 0.4 to 1.5 eV (30% of r²SCAN's gap or more), so the small cell can hold forms that a film wouldn't. They were all three neutral ones whose filled level lay within 0.3 eV of the conduction edge, three of 13 from there to 0.7, and seven of nine at +1 within 0.6, but none of 13 deeper forms. With electrons kept at the defect, 39 levels moved by 0.05 eV (root mean square; 4% of that gap), and 81 formation energies by 0.06, but 20 others, in which more than five atoms move over 0.5 Å, by 0.18 (15%). At the same structures, 16 r²SCAN levels differed in VASP by 0.04 eV, and 40 formation energies by 0.07 (root mean squares; 3 and 5% of the gap). From each method's conduction edge, 29 levels lay on average 0.57 eV higher in r²SCAN than in the RPA with G₀W₀'s edge, and 0.40 higher in HSE06 (19 and 14% of G₀W₀'s gap). DD-PBE0's and HISS's differed from the RPA's by 2 and 5% of it (root mean squares), though their gaps are 17% wider. Those tests were made before the hydroxyl was searched at −1. With about twice the starts its energy stayed within 0.05 eV at 17 of 24 sites, fell at six, by up to 0.3 eV (about 25% of r²SCAN's gap), and rose at one, by 0.4. A site then also starts from the whole cell's other minima, which lowered about one in eight, by a median of 0.3 eV and up to 1.2. Others may be missed by as much. In cells eight times as large, 20 forms with two electrons trapped beside one H were relaxed again too. Five of the nine whose filled level lay over r²SCAN's conduction edge or within 0.3 eV of it gave them to the band, but none of 11 deeper ones. With their electrons kept, their levels moved by 0.05 eV (root mean square; 3% of r²SCAN's gap). With the hydroxyl, 13 r²SCAN levels differed in VASP by 0.02 eV (2% of the gap), and 11 lay on average 0.57 eV over the RPA's, HSE06's 0.36 over, DD-PBE0's 0.04 under and HISS's 0.06 over (19, 12, 1 and 2% of G₀W₀'s gap). The correction for images puts its whole charge at the H, which by a model of two point charges lowers its level by about 0.02 eV.", "lab_check": "We found no measured thermodynamic level or formation energy of this defect in an amorphous film, so those and their trends with composition are unchecked. r²SCAN and HSE06 make H a shallow donor in crystalline ZnO, In₂O₃ and β-Ga₂O₃, as H or muonium is observed to be, while DD-PBE0 and HISS put its (+1/−1) level 0.3 eV under β-Ga₂O₃'s conduction edge. In dense amorphous InGaZnO₄ each method makes the lowest H⁺ stabler than the lowest H⁻ up to the conduction edge, in all eight cells, and in HSE06 no neutral atom was stable at any of 58 sites, as measured carriers and muons imply. A hydroxyl beside two trapped electrons, which was searched after that check, is stabler than the cell's lowest H⁺ at the edge in one of them in DD-PBE0 and HISS, and in none in r²SCAN or HSE06. With no bar set, H⁻'s filled level there (at the 50 or so sites where it stood out from the valence band) was on average 27% shallower in HSE06 than a measured state that grows with H but may be OH's, and 3 to 6% deeper in HISS and DD-PBE0. Five of hydrogen's harmonic wavenumbers in crystalline ZnO and In₂O₃ were 5.3% from measured ones in r²SCAN (root mean square, with the stretches' anharmonicity taken out), which just misses our bar of 5%. HSE06's gap of amorphous InGaZnO₄ is 21% under measured ones, and DD-PBE0's and HISS's are 8 to 9% over.", "cell": {"atoms": "In18 Ga18 Zn36 O90", "side_Å": 12.83, "film's_density_g/cm³": 5.67}, "site": "cell 5, site 118, an O that was chosen at random, apart from its cell's others", "cell's_gap_eV": {"r²SCAN": 1.43, "HSE06": 2.56, "DD-PBE0": 3.55, "HISS": 3.47, "HSE06, relaxed": 2.6}, "calculated_static_permittivity_in_the_correction": 11.5, "charges": [{"charge": "+1", "starting_structures": "54, of which 6 went to another place or bonding", "hydrogen_is": "a hydroxyl", "hydrogen": [{"nearest_O_Å": 0.99, "next_O_Å": 1.81, "between_those_O_Å": 2.75, "nearest_O's_metals": "Ga at 1.85 Å (4 O), In at 2.16 Å (5 O)", "Bader_charge_e": 0.64}], "from_the_chosen_site_Å": 2.14, "film's_change": {"furthest_move": "O by 1.22 Å", "move_over_0.5_Å": "2 O", "bonds_broken": "1 Zn–O"}, "atoms_within_3.5_Å_xyz": "H 0.00 0.00 0.00; O -0.75 -0.33 0.56; O 1.45 0.98 -0.45; Ga -1.71 1.05 1.32; Ga 2.01 0.91 1.37; In -1.43 -2.38 0.60; O -0.79 2.64 1.22; Zn 2.99 -0.32 -0.89; O 2.99 -0.61 1.03; O 1.05 1.04 2.92; In 1.03 2.56 -1.77; O -0.47 -2.52 -2.29", "H's_wavenumbers_cm⁻¹": [3222, 1112, 731], "formation_energy_eV": {"r²SCAN": -1.2, "HSE06": -1.0, "DD-PBE0": -0.57, "HISS": -0.62, "HSE06, relaxed": -0.98}, "of_which_the_images'_correction_in_r²SCAN_eV": 0.12, "to_add_for_a_free_energy_eV": {"for its H, against 0.05 bar of H₂": {"100 °C": 0.43}}}, {"charge": "0", "searched_without": "any start from the hydroxyl beside trapped electrons, which with one electron may be a form too, and the lowest", "starting_structures": "2, of which 2 gave electrons to the conduction band", "no_form": "r²SCAN found none here, and the hybrids weren't tried."}, {"charge": "−1", "searched_as": "H⁻ on metal", "starting_structures": "45, of which 10 went to another place or bonding and 3 gave electrons to the conduction band", "hydrogen_is": "H on metal", "hydrogen": [{"nearest_O_Å": 2.636, "its_metals": "Zn at 1.73 Å (3 O), In at 1.97 Å (5 O)", "Bader_charge_e": -0.46}], "from_the_chosen_site_Å": 2.96, "film's_change": {"furthest_move": "Zn by 1.23 Å", "move_over_0.5_Å": "1 Zn", "bonds_broken": "1 Zn–O"}, "atoms_within_3.5_Å_xyz": "H 0.00 0.00 0.00; Zn 1.43 0.94 -0.30; In -1.67 -0.38 0.98; O -1.02 -0.91 -2.25; In -0.30 -2.52 -1.08; O 1.01 -2.66 0.58; O 2.26 1.11 1.46; O 0.85 2.86 0.01; O -0.70 -1.20 2.70; O -1.74 1.31 2.15; Zn 0.70 -0.52 -2.94; O -1.85 -2.42 0.30; O 2.40 0.28 -1.90; O -3.07 0.19 -0.57; Ga 0.66 -2.35 2.36; O 1.42 -2.23 -2.17", "H's_wavenumbers_cm⁻¹": [1369, 770, 618], "highest_filled_Kohn–Sham_level_with_over_8%_on_H,_where_near_or_over_the_valence_edge_eV": {"r²SCAN": -1.24, "HSE06": -2.25, "DD-PBE0": -3.22, "HISS": -3.09, "HSE06, relaxed": -2.29}, "formation_energy_eV": {"r²SCAN": 0.99, "HSE06": 0.8, "DD-PBE0": 0.38, "HISS": 0.44, "HSE06, relaxed": 0.78}, "of_which_the_images'_correction_in_r²SCAN_eV": 0.12, "to_add_for_a_free_energy_eV": {"for its H, against 0.05 bar of H₂": {"100 °C": 0.29, "250 °C": 0.4}}}, {"charge": "−1", "searched_as": "a hydroxyl beside two trapped electrons", "starting_structures": "97, of which 40 gave electrons to the conduction band, 12 went to another place or bonding and 7 trapped their charge elsewhere in the film, but the structure given came from a search of the whole cell, whose runs are in that one's record", "hydrogen_is": "a hydroxyl", "hydrogen": [{"nearest_O_Å": 1.002, "next_O_Å": 1.67, "between_those_O_Å": 2.66, "nearest_O's_metals": "Ga at 1.87 Å (4 O), Zn at 1.94 Å (4 O)", "Bader_charge_e": 0.63}], "trapped_electrons": {"of_the_highest_filled_level": "In with 2 O has 40% (and gains 1.05 e)"}, "from_the_chosen_site_Å": 3.48, "film's_change": {"furthest_move": "In by 1.58 Å", "move_over_0.5_Å": "1 In and 1 O", "bonds_broken": "3 In–O", "bonds_made": "1 In–O"}, "atoms_within_3.5_Å_xyz": "H 0.00 0.00 0.00; O -0.42 0.79 -0.44; O 1.01 -1.25 0.47; Ga 0.19 0.56 -2.19; Zn -1.28 1.83 0.96; O 1.99 0.33 -1.98; O -0.48 -1.22 -2.55; In 2.48 1.22 1.10; Ga 0.38 -2.80 1.15; O -1.38 0.67 2.65; In 2.64 -1.34 -0.80; O 0.96 2.26 2.13; Ga -1.63 -1.12 2.82; O -2.79 -1.45 1.40; O -0.95 -3.35 -0.04; Zn -0.08 -3.04 -1.73", "H's_wavenumbers_cm⁻¹": [2985, 1306, 866], "trapped_electrons'_Kohn–Sham_level_eV": {"r²SCAN": -0.08, "HSE06": -0.59, "DD-PBE0": -1.43, "HISS": -0.99, "HSE06, relaxed": -0.68}, "formation_energy_eV": {"r²SCAN": 0.81, "HSE06": 0.56, "DD-PBE0": 0.18, "HISS": 0.41, "HSE06, relaxed": 0.52}, "of_which_the_images'_correction_in_r²SCAN_eV": 0.11, "to_add_for_a_free_energy_eV": {"for its H, against 0.05 bar of H₂": {"100 °C": 0.44}}}], "level_(+1/−1)_from_the_conduction_edge_eV": {"r²SCAN": 1.0, "HSE06": 0.78, "DD-PBE0": 0.37, "HISS": 0.52, "HSE06, relaxed": 0.75}, "that_level_with_each_form_at_−1_eV": {"searched as H⁻ on metal": {"r²SCAN": 1.09, "HSE06": 0.9, "DD-PBE0": 0.47, "HISS": 0.53, "HSE06, relaxed": 0.88}, "searched as a hydroxyl beside two trapped electrons": {"r²SCAN": 1.0, "HSE06": 0.78, "DD-PBE0": 0.37, "HISS": 0.52, "HSE06, relaxed": 0.75}}, "stable_charge_at_the_conduction_edge,_before_any_hop": {"r²SCAN": "+1", "HSE06": "+1", "DD-PBE0": "+1", "HISS": "+1", "HSE06, relaxed": "+1"}, "those_methods_agree_on_it": true, "notes": ["In the second form at −1, in r²SCAN, the highest filled level lies over the conduction edge or within 0.3 eV of it, so in a larger cell the band may take its electrons."], "note_on_the_runs": "A run of rough relaxations has up to four, with the time of all and the steps of the longest.", "run_times": ["rough r²SCAN relaxations of a search, in our DFT code, 31 runs (162 to 163 atoms): 54 to 678 s each on 8 vCPUs (AMD EPYC, Intel Xeon).", "relaxations with a learned potential, and not DFT, 2 runs (163 atoms): 7 to 8 s each on one shared H100.", "r²SCAN relaxation and single point, in our DFT code, 6 runs (162 to 163 atoms): 195 to 298 s each on 8 vCPUs (AMD EPYC, Intel Xeon).", "single points in HSE06, DD-PBE0, HISS, with the search for lower states, in our DFT code, 3 runs (162 to 163 atoms): 36 to 55 s each on one H200.", "HSE06 relaxation and single point, in our DFT code, 3 runs (162 to 163 atoms): 22 to 29 s each on one H200.", "r²SCAN force constants by finite differences, in our DFT code, 3 runs (163 atoms): 246 to 527 s each on 8 vCPUs (AMD EPYC, Intel Xeon).", "the molecule H₂ in each method, in our DFT code (2 atoms): 43 s on one H200.", "rough r²SCAN relaxations of a search, in our DFT code, 27 runs (162 to 163 atoms): 197 to 2,011 s each on 4 vCPUs (AMD EPYC, Intel Xeon).", "single points in HSE06, DD-PBE0, HISS, with the search for lower states, in our DFT code (163 atoms): 63 s on one H100.", "HSE06 relaxation and single point, in our DFT code (163 atoms): 35 s on one H100.", "single points in r²SCAN, HSE06, DD-PBE0, HISS, with the search for lower states, in our DFT code (162 atoms): 134 s on one H200.", "single points in HSE06, with the search for lower states, in our DFT code (162 atoms): 33 s on one H200."]}